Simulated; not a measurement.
{"formula": "YNiSn4", "space_group": "Cmmm", "property": "Mössbauer parameters", "of": {"nucleus": "119Sn"}, "method": {"name": "r²SCAN", "program": "dft", "known_error": "In our tests its isomer shifts missed 27 measured ones by 0.12 mm/s on average, and its splittings were typically a quarter off, and too large for tin(II)."}, "notes": ["The parameters are for atoms at rest. Velocities are for the γ ray of 23.87 keV. The splitting has the sign of eQVzz, for the excited level's tabulated quadrupole moment Q of −132 mb (Stone, IAEA, INDC(NDS)-0833, 2021). A site's number counts its element's sites in the structure's order.", "The isomer shift is against CaSnO₃ or SnO₂, from the density at the nucleus by a straight line that is fitted to the measured shifts of 27 sites. How well it ranks similar crystals hasn't been tested.", "Spin–orbit coupling is left out, which can move the gradients at and beside Sn. In our tests it moved some heavy elements' by next to nothing, and Bi's in Bi₂Se₃ by over half.", "Where the asymmetry is near 1, the signs and Vzz's axis say little.", "The remaining notes are on the crystal's structure and ground state.", "r²SCAN puts grey tin, the reference for Sn, about 0.1 eV per atom too far below white tin, the metal (against the real difference in Mehl et al., arXiv:2010.07168). So a metal's formation energy can be about 0.1 eV too high for each Sn atom, as our fit to measured intermetallics also finds, with a wide scatter. That changes its energy above the hull only where elemental Sn is a competing phase."], "structure": {"cell": {"a": 4.373, "b": 28.833, "c": 4.426}, "sites": [["Y", "4i", 0, 0.3093, 0], ["Ni", "4j", 0, 0.0511, 0.5], ["Sn", "2a", 0, 0, 0], ["Sn", "2c", 0.5, 0, 0.5], ["Sn", "4i", 0, 0.1067, 0], ["Sn", "4j", 0, 0.2157, 0.5], ["Sn", "4j", 0, 0.3928, 0.5]], "relaxed_in": "r²SCAN", "starting_structure": "a calculated one from the Alexandria database"}, "values": {"sites": {"Sn1": {"isomer_shift_mm_per_s": 1.9, "quadrupole_splitting_mm_per_s": -1.07, "Vzz_1e21_V_per_m2": 12.2, "asymmetry": 0.58, "Vzz_axis": "along a"}, "Sn2": {"isomer_shift_mm_per_s": 1.91, "quadrupole_splitting_mm_per_s": -1.19, "Vzz_1e21_V_per_m2": 13.5, "asymmetry": 0.65, "Vzz_axis": "along c"}, "Sn3": {"isomer_shift_mm_per_s": 2.14, "quadrupole_splitting_mm_per_s": 0.37, "Vzz_1e21_V_per_m2": -4.48, "asymmetry": 0.21, "Vzz_axis": "along b"}, "Sn4": {"isomer_shift_mm_per_s": 2.12, "quadrupole_splitting_mm_per_s": 1.57, "Vzz_1e21_V_per_m2": -16.5, "asymmetry": 0.97, "Vzz_axis": "along c"}, "Sn5": {"isomer_shift_mm_per_s": 2.12, "quadrupole_splitting_mm_per_s": 0.47, "Vzz_1e21_V_per_m2": -5.63, "asymmetry": 0.15, "Vzz_axis": "along b"}}, "mean_isomer_shift_mm_per_s": 2.07}, "ground_state": {"method": "r²SCAN", "program": "dft", "energy_above_hull_meV_per_atom": 55, "magnetic_order": "none"}, "notes_on_the_results": {"notes": ["By Löwdin's projections, Sn1's valence shell holds 1.43 s and 2.74 p electrons, of which the p orbital along the axis of Vzz holds 0.84 electrons, and the two across it 0.95 each on average; Sn2's valence shell holds 1.44 s and 2.73 p electrons, of which the p orbital along the axis of Vzz holds 0.83 electrons, and the two across it 0.95 each on average; Sn4's valence shell holds 1.42 s and 2.85 p electrons, of which the p orbital along the axis of Vzz holds 1.12 electrons, and the two across it 0.87 each on average. These counts move charge from anions to cations, so they compare only between sites with like neighbours, and to about 0.03 electron. In our tests such counts followed large changes of a gradient, but not always those of about 10%. In a few test crystals an s electron was worth about +3.6 mm/s of shift, and a p electron −0.4."]}, "run_times": {"this_property": ["r²SCAN single point with electric field gradients, 2 runs (12 atoms): 17 s (495 k-points) and 21 s (720 k-points) on 16 vCPUs.", "r²SCAN single point (12 atoms, 495 k-points): 18 s on 16 vCPUs (AMD EPYC).", "Together these used 15 vCPU-minutes."]}}